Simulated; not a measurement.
{"formula": "Ca2RuO4", "space_group": "Pbca", "property": "phonon spectrum", "method": {"name": "harmonic phonons by finite displacements in r²SCAN", "program": "The DFT code for the forces and phonopy 4.13 for the interpolation, with our own scripts for the force constants and sums", "known_error": "In our tests of r²SCAN on magnetic insulators, mostly with a U, the highest optical frequency at Γ, without any longitudinal shift, was typically 1% from the measured one and at worst 35% (17 crystals), and the entropy, which lacks the spins' part, up to 22% too low (4)."}, "notes": ["The force constants are from frozen waves at 8 distinct wavevectors, on a superlattice that is at least 10 Å across.", "The LO–TO splitting is from Born charges and ε∞ found by perturbation theory with PBEsol+U, on the crystal as relaxed in PBEsol+U, with a U of 3.5 eV on Ru, so the longitudinal modes and the highest frequency are less sure than the rest.", "The optical frequencies at Γ are without the shift of the longitudinal modes.", "The sums over the modes are given whether or not the crystal survives to each temperature, and leave out anharmonicity, thermal expansion and the spins' part.", "An instability between the calculated wavevectors could be missed, as could a weak one to a uniform strain.", "The Debye temperature is that of a Debye spectrum with the same mean frequency, and can lie far from the usual one, which rests on the sound waves.", "The dispersion's lines are in the reciprocal axes of the conventional cell, and run from Γ up to the wave that doubles the primitive cell. A point with * is interpolated, which is least sure for the lowest branches, and can make a real mode imaginary. At ζ = 0 the longitudinal modes have their shift for that direction.", "Wavevectors q are in the reciprocal axes of the conventional cell.", "The remaining notes are on the crystal's structure and ground state.", "r²SCAN can choose the wrong magnetic order, or give one to a crystal that really has none."], "caution": "The crystal's structure or ground state is in some doubt; see the notes after the results.", "values": {"has_imaginary_modes": false, "highest_frequency_cm-1": 701, "optical_frequencies_at_gamma_cm-1": [77, 87, 133, 134, 140, 141, 157, 170, 171, 179, 183, 183, 187, 194, 207, 210, 212, 213, 217, 219, 225, 232, 238, 241, 242, 250, 252, 254, 254, 261, 268, 270, 276, 283, 284, 288, 290, 297, 303, 308, 310, 313, 314, 318, 321, 326, 328, 344, 350, 357, 373, 383, 388, 388, 395, 400, 400, 401, 409, 468, 469, 478, 481, 483, 486, 509, 512, 528, 530, 531, 531, 535, 544, 544, 608, 608, 630, 640, 642, 664, 677], "highest_longitudinal_frequency_at_gamma_cm-1": 701, "frequencies_at_zone_boundary_cm-1": {"q = (0, 0, 1/2)": [49, 49, 54, 54, 98, 98, 141, 141, 155, 155, 164, 164, 170, 170, 190, 190, 210, 210, 215, 215, 217, 217, 222, 222, 226, 226, 232, 232, 256, 256, 259, 259, 264, 264, 274, 274, 284, 284, 286, 286, 301, 301, 306, 306, 319, 319, 322, 322, 328, 328, 345, 345, 374, 374, 388, 388, 391, 391, 401, 401, 407, 407, 466, 466, 481, 481, 485, 485, 521, 521, 531, 531, 533, 533, 544, 544, 608, 608, 641, 641, 642, 642, 697, 697], "q = (1/2, 0, 0)": [81, 81, 99, 99, 104, 104, 119, 119, 138, 138, 153, 153, 153, 153, 172, 172, 192, 192, 196, 196, 203, 203, 215, 215, 245, 245, 248, 248, 252, 252, 259, 259, 276, 276, 276, 276, 283, 283, 288, 288, 288, 288, 297, 297, 324, 324, 348, 348, 359, 359, 361, 361, 363, 363, 366, 366, 398, 398, 408, 408, 447, 447, 452, 452, 479, 479, 480, 480, 524, 524, 537, 537, 576, 576, 576, 576, 580, 580, 591, 591, 631, 631, 642, 642], "q = (1/2, 0, 1/2)": [86, 86, 86, 86, 118, 118, 118, 118, 140, 140, 140, 140, 162, 162, 162, 162, 202, 202, 202, 202, 218, 218, 218, 218, 236, 236, 236, 236, 247, 247, 247, 247, 277, 277, 277, 277, 283, 283, 283, 283, 297, 297, 297, 297, 339, 339, 339, 339, 358, 358, 358, 358, 365, 365, 365, 365, 401, 401, 401, 401, 452, 452, 452, 452, 478, 478, 478, 478, 533, 533, 533, 533, 577, 577, 577, 577, 585, 585, 585, 585, 636, 636, 636, 636], "q = (1/2, 1/2, 0)": [87, 87, 87, 87, 125, 125, 125, 125, 142, 142, 142, 142, 149, 149, 149, 149, 180, 180, 180, 180, 201, 201, 201, 201, 210, 210, 210, 210, 240, 240, 240, 240, 275, 275, 275, 275, 305, 305, 305, 305, 321, 321, 321, 321, 326, 326, 326, 326, 358, 358, 358, 358, 376, 376, 376, 376, 402, 402, 402, 402, 448, 448, 448, 448, 500, 500, 500, 500, 525, 525, 525, 525, 562, 562, 562, 562, 569, 569, 569, 569, 643, 643, 643, 643], "q = (1/2, 1/2, 1/2)": [88, 88, 88, 88, 127, 127, 127, 127, 138, 138, 138, 138, 151, 151, 151, 151, 170, 170, 170, 170, 200, 200, 200, 200, 236, 236, 236, 236, 243, 243, 243, 243, 253, 253, 253, 253, 308, 308, 308, 308, 318, 318, 318, 318, 325, 325, 325, 325, 360, 360, 360, 360, 380, 380, 380, 380, 394, 394, 394, 394, 456, 456, 456, 456, 495, 495, 495, 495, 524, 524, 524, 524, 565, 565, 565, 565, 568, 568, 568, 568, 643, 643, 643, 643], "q = (0, 1/2, 0)": [88, 88, 97, 97, 104, 104, 120, 120, 141, 141, 149, 149, 161, 161, 176, 176, 187, 187, 194, 194, 216, 216, 222, 222, 237, 237, 249, 249, 253, 253, 257, 257, 262, 262, 272, 272, 285, 285, 290, 290, 302, 302, 308, 308, 313, 313, 334, 334, 339, 339, 343, 343, 372, 372, 377, 377, 408, 408, 415, 415, 435, 435, 442, 442, 484, 484, 484, 484, 512, 512, 532, 532, 578, 578, 579, 579, 584, 584, 606, 606, 630, 630, 638, 638], "q = (0, 1/2, 1/2)": [98, 98, 98, 98, 112, 112, 112, 112, 135, 135, 135, 135, 171, 171, 171, 171, 197, 197, 197, 197, 222, 222, 222, 222, 243, 243, 243, 243, 253, 253, 253, 253, 259, 259, 259, 259, 287, 287, 287, 287, 305, 305, 305, 305, 325, 325, 325, 325, 344, 344, 344, 344, 373, 373, 373, 373, 412, 412, 412, 412, 439, 439, 439, 439, 484, 484, 484, 484, 524, 524, 524, 524, 579, 579, 579, 579, 596, 596, 596, 596, 634, 634, 634, 634]}, "dispersion_cm-1": {"(ζ, 0, 0)": {"ζ = 0": [0, 0, 0, 77, 87, 133, 134, 140, 141, 157, 170, 172, 179, 183, 183, 192, 194, 210, 212, 213, 215, 217, 219, 225, 232, 238, 241, 250, 251, 252, 254, 254, 261, 268, 270, 276, 283, 284, 290, 294, 297, 303, 308, 310, 313, 314, 320, 321, 328, 344, 350, 357, 369, 373, 383, 388, 388, 395, 400, 400, 405, 409, 468, 469, 481, 483, 486, 486, 509, 512, 528, 531, 531, 535, 543, 544, 608, 608, 630, 640, 642, 643, 664, 677], "ζ = 1/4*": [57, 59, 81, 90, 92, 102, 128, 135, 135, 148, 150, 161, 163, 172, 180, 183, 189, 189, 194, 206, 213, 214, 231, 232, 234, 238, 242, 246, 254, 257, 260, 262, 270, 271, 276, 278, 278, 279, 288, 291, 293, 294, 295, 304, 317, 326, 334, 334, 341, 350, 354, 363, 367, 368, 377, 382, 385, 402, 403, 403, 414, 423, 470, 473, 479, 479, 481, 483, 512, 530, 538, 539, 541, 543, 547, 547, 600, 601, 615, 634, 635, 637, 643, 662], "ζ = 1/2": [81, 81, 99, 99, 104, 104, 119, 119, 138, 138, 153, 153, 153, 153, 172, 172, 192, 192, 196, 196, 203, 203, 215, 215, 245, 245, 248, 248, 252, 252, 259, 259, 276, 276, 276, 276, 283, 283, 288, 288, 288, 288, 297, 297, 324, 324, 348, 348, 359, 359, 361, 361, 363, 363, 366, 366, 398, 398, 408, 408, 447, 447, 452, 452, 479, 479, 480, 480, 524, 524, 537, 537, 576, 576, 576, 576, 580, 580, 591, 591, 631, 631, 642, 642]}, "(0, ζ, 0)": {"ζ = 0": [0, 0, 0, 77, 87, 133, 137, 140, 141, 157, 170, 171, 179, 183, 183, 187, 194, 207, 210, 212, 217, 217, 219, 225, 232, 238, 241, 242, 250, 252, 254, 254, 261, 268, 276, 283, 283, 284, 288, 290, 297, 303, 310, 313, 314, 318, 321, 321, 326, 328, 344, 357, 360, 373, 383, 388, 395, 400, 400, 401, 409, 415, 468, 469, 478, 481, 485, 486, 509, 512, 528, 530, 531, 535, 544, 544, 608, 608, 630, 640, 642, 642, 668, 677], "ζ = 1/4*": [49, 55, 83, 90, 107, 115, 122, 126, 141, 148, 154, 163, 165, 172, 175, 182, 189, 197, 207, 208, 211, 213, 224, 228, 231, 235, 237, 240, 252, 253, 264, 266, 270, 273, 275, 276, 278, 281, 294, 294, 297, 297, 302, 311, 315, 320, 329, 329, 331, 333, 343, 346, 365, 378, 378, 384, 401, 403, 408, 410, 416, 418, 464, 470, 474, 477, 485, 490, 508, 513, 529, 533, 545, 547, 555, 566, 601, 602, 618, 631, 636, 637, 649, 659], "ζ = 1/2": [88, 88, 97, 97, 104, 104, 120, 120, 141, 141, 149, 149, 161, 161, 176, 176, 187, 187, 194, 194, 216, 216, 222, 222, 237, 237, 249, 249, 253, 253, 257, 257, 262, 262, 272, 272, 285, 285, 290, 290, 302, 302, 308, 308, 313, 313, 334, 334, 339, 339, 343, 343, 372, 372, 377, 377, 408, 408, 415, 415, 435, 435, 442, 442, 484, 484, 484, 484, 512, 512, 532, 532, 578, 578, 579, 579, 584, 584, 606, 606, 630, 630, 638, 638]}, "(0, 0, ζ)": {"ζ = 0": [0, 0, 0, 77, 87, 133, 134, 140, 141, 157, 170, 171, 179, 183, 184, 187, 194, 207, 210, 212, 213, 217, 219, 226, 232, 238, 241, 242, 250, 252, 254, 261, 264, 268, 270, 276, 284, 286, 288, 290, 297, 303, 308, 310, 313, 314, 318, 325, 326, 328, 344, 350, 357, 383, 387, 388, 395, 396, 400, 400, 401, 409, 468, 469, 478, 481, 483, 487, 512, 528, 530, 531, 531, 535, 544, 544, 608, 608, 630, 640, 642, 664, 677, 701], "ζ = 1/4*": [25, 28, 51, 69, 76, 132, 138, 142, 145, 149, 166, 174, 176, 176, 178, 190, 207, 208, 212, 214, 218, 218, 223, 225, 225, 228, 237, 240, 245, 254, 262, 265, 267, 267, 269, 272, 283, 285, 287, 287, 298, 303, 306, 311, 313, 319, 321, 324, 327, 328, 344, 347, 364, 383, 384, 389, 393, 394, 400, 402, 404, 409, 467, 468, 479, 481, 484, 486, 515, 526, 531, 531, 532, 534, 544, 544, 608, 608, 633, 641, 642, 654, 687, 701], "ζ = 1/2": [49, 49, 54, 54, 98, 98, 141, 141, 155, 155, 164, 164, 170, 170, 190, 190, 210, 210, 215, 215, 217, 217, 222, 222, 226, 226, 232, 232, 256, 256, 259, 259, 264, 264, 274, 274, 284, 284, 286, 286, 301, 301, 306, 306, 319, 319, 322, 322, 328, 328, 345, 345, 374, 374, 388, 388, 391, 391, 401, 401, 407, 407, 466, 466, 481, 481, 485, 485, 521, 521, 531, 531, 533, 533, 544, 544, 608, 608, 641, 641, 642, 642, 697, 697]}}, "density_of_states": {"bin_width_cm-1": 40, "percent_of_modes": [0, 2, 5, 8, 8, 10, 11, 10, 9, 7, 4, 4, 4, 8, 4, 4, 3, 0]}, "mean_frequency_cm-1": 332, "mean_frequency_by_element_cm-1": {"Ca": 223, "Ru": 244, "O": 409}, "debye_temperature_of_the_mean_frequency_K": 637, "widest_gap_cm-1": 8, "branch_groups": [{"branches": 68, "range_cm-1": [0, 500], "kinetic_energy_percent": {"O": 49, "Ca": 35, "Ru": 16}}, {"branches": 16, "range_cm-1": [508, 701], "kinetic_energy_percent": {"O": 92}}], "zero_point_energy_meV_per_atom": 61.8, "vibrational_free_energy_meV_per_atom": {"50 K": 62, "100 K": 60, "200 K": 52, "298 K": 36, "600 K": -51, "1000 K": -223}, "vibrational_entropy_J_per_K_mol_atoms": {"50 K": 0.9, "100 K": 4.1, "200 K": 12.3, "298 K": 19.4, "600 K": 34.8, "1000 K": 47.0}, "isochoric_heat_capacity_J_per_K_mol_atoms": {"50 K": 2.3, "100 K": 7.7, "200 K": 15.9, "298 K": 19.8, "600 K": 23.4, "1000 K": 24.4}, "isochoric_specific_heat_at_298_K_J_per_g_K": 0.565, "mean_on_site_force_constant_N_per_m": {"Ca": 136, "Ru": 466, "O": 178}, "rms_displacement_along_one_axis_at_298_K_Å": {"Ca": 0.085, "Ru": 0.063, "O": 0.086}, "rms_displacement_along_one_axis_at_0_K_Å": {"Ca": 0.048, "Ru": 0.031, "O": 0.057}, "rms_displacement_by_axis_at_298_K_Å": {"Ca": {"a": 0.094, "b": 0.087, "c": 0.072}, "Ru": {"a": 0.064, "b": 0.061, "c": 0.063}, "O": {"a": 0.09, "b": 0.087, "c": 0.079}}}, "measured": ["Measured: Debye temperature 400 K (orthorhombic S-Pbca layered perovskite, single crystal, calorimetric, relaxation calorimetry)."], "structure": {"cell": {"a": 5.355, "b": 5.73, "c": 11.631}, "sites": [["Ca", "8c", -0.0004, 0.0677, 0.3532], ["Ru", "4a", 0, 0, 0], ["O", "8c", 0.0754, 0.0247, 0.8357], ["O", "8c", 0.1897, 0.1965, 0.5295]], "relaxed_in": "r²SCAN", "starting_structure": "a measured one from the Crystallography Open Database"}, "ground_state": {"method": "r²SCAN", "program": "dft", "energy_above_hull_meV_per_atom": 21, "magnetic_order": "antiferromagnetic"}, "notes_on_the_results": {"notes": ["The zone's boundary is listed only where a wave doubles the cell. The softest mode there has 43% of its kinetic energy on Ru, 31% on Ca and 25% on O, and moves the atoms mostly along b.", "The forces are those of its calculated antiferromagnetic order at 0 K.", "The remaining notes are on the crystal's structure and ground state.", "Without a U, the gap in r²SCAN of a compound with moments on an open d shell can be several times too narrow.", "The ground state leaves out spin–orbit coupling, which is strong on Ru, and can change or remove the moments, and with them the order and any gap."]}, "run_times": {"this_property": ["r²SCAN single point, 103 runs (spin-polarised): from 55 s (28 atoms, 192 k-points) to 7.1 min (56 atoms, 96 k-points) on 16 vCPUs, summing to 7.3 h.", "PBEsol+U single point, 2 runs (28 atoms, 24 k-points, spin-polarised): 22 to 25 s each on 4 vCPUs (AMD EPYC).", "PBEsol+U single point (28 atoms, 120 k-points, spin-polarised): 24 s on 16 vCPUs (AMD EPYC).", "PBEsol+U search for the lowest filling of the orbitals (28 atoms, 8 k-points, spin-polarised, light settings): 90 s on 4 vCPUs (AMD EPYC).", "PBEsol+U relaxation (28 atoms, 24 k-points, spin-polarised, 6 steps): 18 s on 16 vCPUs (AMD EPYC).", "PBEsol+U single point with band energies, 3 runs (28 atoms, 120 k-points, spin-polarised): from 22 s (bands at 17 k-points) to 37 s (bands at 72 k-points) on 16 vCPUs (AMD EPYC), summing to 89 s.", "PBEsol+U DFPT permittivity and Born charges with their ground state (28 atoms, 64 k-points, 64-point k-mesh for the field's response in a reduced basis, spin-polarised): 7.8 min on 16 vCPUs (AMD EPYC).", "phonopy, phonon spectrum and thermal properties from given force constants (28 atoms): 6 s on 4 vCPUs (AMD EPYC).", "phonopy, phonon density of states from given force constants (28 atoms): 3 s on 4 vCPUs (AMD EPYC).", "phonopy, phonon dispersion from given force constants (28 atoms): 2 s on 4 vCPUs (AMD EPYC).", "Together these used 120 vCPU-hours."]}}